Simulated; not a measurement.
{"formula": "Nd2MoO4(SeO3)2", "space_group": "P-1", "property": "elastic stiffness", "method": {"name": "r²SCAN, from the stresses under strains of about 1% with the atoms relaxed, at 0 K", "program": "our DFT code", "known_error": "In our tests of r²SCAN on semiconductors and insulators without moments, the bulk modulus was typically 6% from the measured one (167 crystals), and the shear modulus 4%, mostly too high (57)."}, "notes": ["The constants are the independent ones, in Voigt's notation, with x along a and y in the plane of a and b.", "The first three moduli are a polycrystal's, as Hill's means of Reuss's and Voigt's bounds, and they give the sound speeds and the Debye temperature. The hydrostatic bulk modulus is a single crystal's, in the limit of zero pressure. The minimum conductivity is Cahill's estimate of what vibrations alone would carry in the same solid fully disordered, at high temperature, and isn't the crystal's.", "An elastically stable crystal can still have unstable vibrations.", "With 4f held in the core, any softening from those electrons' order or their response to a strain is left out. In our tests on 19 such crystals of trivalent lanthanides, eight of them elements, the bulk modulus was typically 4% from the measured one.", "The remaining notes are on the crystal's structure and ground state.", "Nd is calculated as trivalent, with its 4f electrons held in the core, so their moment and levels are left out. Its PAW file is pslibrary's, regenerated with an added f projector that was set by agreement with VASP.", "The gap in r²SCAN is usually too narrow, but the 4f levels that are left out, above all Pr's and Tb's, can really lie inside a wide gap, and make the real one narrower still."], "structure": {"cell": {"a": 5.38, "b": 6.916, "c": 12.628, "alpha": 85.59, "beta": 83.86, "gamma": 70.03}, "sites": [["Nd", "2i", 0.0858, 0.3858, 0.3523], ["Nd", "2i", 0.1678, 0.1969, 0.048], ["Mo", "2i", 0.3633, 0.7769, 0.4405], ["Se", "2i", 0.2615, 0.9254, 0.7765], ["Se", "2i", 0.3963, 0.6038, 0.132], ["O", "2i", 0.1202, 0.7361, 0.7794], ["O", "2i", 0.1442, 0.9931, 0.9039], ["O", "2i", 0.1454, 0.6272, 0.4694], ["O", "2i", 0.1756, 0.0228, 0.3931], ["O", "2i", 0.1835, 0.665, 0.2417], ["O", "2i", 0.1852, 0.5587, 0.0467], ["O", "2i", 0.3574, 0.3434, 0.6468], ["O", "2i", 0.4148, 0.2158, 0.2029], ["O", "2i", 0.4364, 0.832, 0.0812], ["O", "2i", 0.4786, 0.7858, 0.5649]], "relaxed_in": "r²SCAN", "starting_structure": "a measured one from the Crystallography Open Database"}, "values": {"bulk_modulus_GPa": 71.9, "shear_modulus_GPa": 38.6, "young_modulus_GPa": 98.2, "poisson_ratio": 0.27, "elastically_stable": true, "elastic_constants_GPa": {"C11": 132, "C12": 48.2, "C13": 58.3, "C22": 114, "C23": 49.1, "C33": 104, "C44": 41.6, "C55": 48.5, "C66": 46.6, "C14": 0.2, "C15": -5.8, "C16": 12.9, "C24": -6.6, "C25": -0.7, "C26": 9.2, "C34": 3.7, "C35": -10.3, "C36": 2.7, "C45": 5.0, "C46": 2.1, "C56": 5.8}, "density_g_per_cm3": 5.32, "hydrostatic_bulk_modulus_GPa": 70.4, "bulk_modulus_bounds_GPa": [70.4, 73.4], "shear_modulus_bounds_GPa": [36.9, 40.3], "universal_anisotropy_index": 0.5, "bulk_over_shear_modulus": 1.86, "young_moduli_along_x_y_z_GPa": [92.6, 83.2, 67.2], "linear_compressibilities_along_x_y_z_per_TPa": [3.63, 5.16, 5.41], "longitudinal_sound_speed_km_per_s": 4.82, "transverse_sound_speed_km_per_s": 2.69, "mean_sound_speed_km_per_s": 3.0, "debye_temperature_K": 365, "minimum_lattice_thermal_conductivity_W_per_m_K": 0.95}, "ground_state": {"method": "r²SCAN", "program": "our DFT code", "energy_above_hull_meV_per_atom": 0, "magnetic_order_without_4f_moments": "none"}, "run_times": {"this_property": ["Our DFT code, r²SCAN relaxation in a fixed cell for the elastic constants, 13 runs (30 atoms, 50 k-points): from 31 s (3 steps) to 78 s (6 steps) on 16 vCPUs, summing to 11 min."]}}